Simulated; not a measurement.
{"series": "A free film of tetragonal (P4₂/nmc) Hf0.5Zr0.5O2 with (001) faces, 6 layers of cations thick, at its crystal's own lattice, with n × (O replaced by 2 F) on each face of the cell", "what_changes": "the number n", "about": "These values are gathered from the members' own records, and the series may have further members that aren't given here. A pair of members is compared in the methods that have both. The methods disagree on it if two put it in opposite orders, each by more than any stated margin, and it's otherwise too close to tell if one is within that margin. Signs are counted likewise. A percentage is null where the mean size is within the margin. Agreement between methods doesn't show that they're right.", "quantities": [{"quantity": "the film's energy over the compound's usual crystal, against free HF and H2O at 0 K, in meV per cation", "methods_and_checks": ["Single points, in VASP unless another code is named, on r²SCAN+rVV10 structures that the learned potential PET-MAD searched, at 0 K with static nuclei. One-shot HSE06 is HSE06's energy and levels on r²SCAN+rVV10's orbitals, without self-consistency. It hasn't been checked against measurements. A search with twice the effort, from another seed, found a lower form, by over 0.02 J/m², in 3 of 34 films with an ending or moved ions that keep their phase. The largest gain was 0.09 J/m², or 8% of their mean surface energy. The records give the forms so found, but a film with no such start may have missed as much."], "members": [{"member": "n = 1", "note": "It has left its phase, as it was cut. The bare film that its change counts from is only metastable, 0.13 J/m² over one that has left the phase, in r²SCAN+rVV10.", "r²SCAN+rVV10": 59.9, "r²SCAN": 12.2, "PBEsol": 26.3, "LDA": 19.9, "one-shot HSE06": 7.2, "HSE06": 6.3}, {"member": "n = 2", "note": "A film that we count as having left this phase is 0.41 J/m² lower in r²SCAN+rVV10. Any faces with which it leaves its phase are passed over, so its faces needn't be those that it has at other thicknesses. The bare film that its change counts from is only metastable, 0.13 J/m² over one that has left the phase, in r²SCAN+rVV10.", "r²SCAN+rVV10": -140.3, "r²SCAN": -157.2, "PBEsol": -103.4, "LDA": -189.0, "one-shot HSE06": -96.1, "HSE06": -99.1}], "agreement": {"margin": 3.0, "all methods": {"on_each_member's_sign": {"agree": 2, "disagree": 0}, "on_each_pair's_order": {"agree": 1, "disagree": 0}}, "r²SCAN against r²SCAN+rVV10": {"on_each_member's_sign": {"agree": 2, "disagree": 0}, "on_each_pair's_order": {"agree": 1, "disagree": 0}, "mean_difference": -32.3, "mean_absolute_difference_as_percent_of_the_mean_size": 32.3, "mean_absolute_difference_in_changes_between_members_as_percent_of_their_mean_size": 15.4}, "PBEsol against r²SCAN+rVV10": {"on_each_member's_sign": {"agree": 2, "disagree": 0}, "on_each_pair's_order": {"agree": 1, "disagree": 0}, "mean_difference": 1.65, "mean_absolute_difference_as_percent_of_the_mean_size": 35.2, "mean_absolute_difference_in_changes_between_members_as_percent_of_their_mean_size": 35.2}, "LDA against r²SCAN+rVV10": {"on_each_member's_sign": {"agree": 2, "disagree": 0}, "on_each_pair's_order": {"agree": 1, "disagree": 0}, "mean_difference": -44.3, "mean_absolute_difference_as_percent_of_the_mean_size": 44.3, "mean_absolute_difference_in_changes_between_members_as_percent_of_their_mean_size": 4.3}, "one-shot HSE06 against r²SCAN+rVV10": {"on_each_member's_sign": {"agree": 2, "disagree": 0}, "on_each_pair's_order": {"agree": 1, "disagree": 0}, "mean_difference": -4.25, "mean_absolute_difference_as_percent_of_the_mean_size": 48.4, "mean_absolute_difference_in_changes_between_members_as_percent_of_their_mean_size": 48.4}, "HSE06 against r²SCAN+rVV10": {"on_each_member's_sign": {"agree": 2, "disagree": 0}, "on_each_pair's_order": {"agree": 1, "disagree": 0}, "mean_difference": -6.2, "mean_absolute_difference_as_percent_of_the_mean_size": 47.4, "mean_absolute_difference_in_changes_between_members_as_percent_of_their_mean_size": 47.4}}}, {"quantity": "the film's gap, in eV", "methods_and_checks": ["Single points, in VASP unless another code is named, on r²SCAN+rVV10 structures that the learned potential PET-MAD searched, at 0 K with static nuclei. One-shot HSE06 is HSE06's energy and levels on r²SCAN+rVV10's orbitals, without self-consistency. The crystals' ionisation energies in HSE06, one-shot or self-consistent, against 9 from photoemission on oxides and GaN: 7% off on average (our mark is 10%), and 3 are too large in size; the changes between them are 71% off (mark 50%), and 24 of 27 go the right way. This missed our marks. A search with twice the effort, from another seed, found a lower form, by over 0.02 J/m², in 3 of 34 films with an ending or moved ions that keep their phase. The largest gain was 0.09 J/m², or 8% of their mean surface energy. The records give the forms so found, but a film with no such start may have missed as much. One-shot gaps are wider than self-consistent ones by 10% in TiO2, 32% in CeO2, and within 5% of them in our other compounds that had both."], "members": [{"member": "n = 1", "note": "It has left its phase, as it was cut. The bare film that its change counts from is only metastable, 0.13 J/m² over one that has left the phase, in r²SCAN+rVV10.", "r²SCAN+rVV10": 4.55, "one-shot HSE06": 5.82, "HSE06": 5.7}, {"member": "n = 2", "note": "A film that we count as having left this phase is 0.41 J/m² lower in r²SCAN+rVV10. Any faces with which it leaves its phase are passed over, so its faces needn't be those that it has at other thicknesses. The bare film that its change counts from is only metastable, 0.13 J/m² over one that has left the phase, in r²SCAN+rVV10.", "r²SCAN+rVV10": 4.35, "one-shot HSE06": 5.67, "HSE06": 5.51}], "agreement": {"margin": 0.05, "all methods": {"on_each_member's_sign": {"agree": 2, "disagree": 0}, "on_each_pair's_order": {"agree": 1, "disagree": 0}}, "one-shot HSE06 against r²SCAN+rVV10": {"on_each_member's_sign": {"agree": 2, "disagree": 0}, "on_each_pair's_order": {"agree": 1, "disagree": 0}, "mean_difference": 1.3, "mean_absolute_difference_as_percent_of_the_mean_size": 29.1, "mean_absolute_difference_in_changes_between_members_as_percent_of_their_mean_size": 25.0}, "HSE06 against r²SCAN+rVV10": {"on_each_member's_sign": {"agree": 2, "disagree": 0}, "on_each_pair's_order": {"agree": 1, "disagree": 0}, "mean_difference": 1.16, "mean_absolute_difference_as_percent_of_the_mean_size": 26.0, "mean_absolute_difference_in_changes_between_members_as_percent_of_their_mean_size": 5.0}}}, {"quantity": "the energy of the change from the bare film, against free HF and H2O at 0 K, in eV for each (O replaced by 2 F)", "methods_and_checks": ["Single points, in VASP unless another code is named, on r²SCAN+rVV10 structures that the learned potential PET-MAD searched, at 0 K with static nuclei. One-shot HSE06 is HSE06's energy and levels on r²SCAN+rVV10's orbitals, without self-consistency. It hasn't been checked against measurements. A search with twice the effort, from another seed, found a lower form, by over 0.02 J/m², in 3 of 34 films with an ending or moved ions that keep their phase. The largest gain was 0.09 J/m², or 8% of their mean surface energy. The records give the forms so found, but a film with no such start may have missed as much."], "members": [{"member": "n = 1", "note": "It has left its phase, as it was cut. The bare film that its change counts from is only metastable, 0.13 J/m² over one that has left the phase, in r²SCAN+rVV10.", "r²SCAN+rVV10": -2.931, "r²SCAN": -2.892, "PBEsol": -2.714, "LDA": -3.114, "one-shot HSE06": -2.786, "HSE06": -2.785}, {"member": "n = 2", "note": "A film that we count as having left this phase is 0.41 J/m² lower in r²SCAN+rVV10. Any faces with which it leaves its phase are passed over, so its faces needn't be those that it has at other thicknesses. The bare film that its change counts from is only metastable, 0.13 J/m² over one that has left the phase, in r²SCAN+rVV10.", "r²SCAN+rVV10": -2.067, "r²SCAN": -1.954, "PBEsol": -1.746, "LDA": -2.184, "one-shot HSE06": -1.703, "HSE06": -1.709}], "agreement": {"margin": 0.03, "all methods": {"on_each_member's_sign": {"agree": 2, "disagree": 0}, "on_each_pair's_order": {"agree": 1, "disagree": 0}}, "r²SCAN against r²SCAN+rVV10": {"on_each_member's_sign": {"agree": 2, "disagree": 0}, "on_each_pair's_order": {"agree": 1, "disagree": 0}, "mean_difference": 0.076, "mean_absolute_difference_as_percent_of_the_mean_size": 3.0, "mean_absolute_difference_in_changes_between_members_as_percent_of_their_mean_size": 8.6}, "PBEsol against r²SCAN+rVV10": {"on_each_member's_sign": {"agree": 2, "disagree": 0}, "on_each_pair's_order": {"agree": 1, "disagree": 0}, "mean_difference": 0.269, "mean_absolute_difference_as_percent_of_the_mean_size": 10.8, "mean_absolute_difference_in_changes_between_members_as_percent_of_their_mean_size": 12.0}, "LDA against r²SCAN+rVV10": {"on_each_member's_sign": {"agree": 2, "disagree": 0}, "on_each_pair's_order": {"agree": 1, "disagree": 0}, "mean_difference": -0.15, "mean_absolute_difference_as_percent_of_the_mean_size": 6.0, "mean_absolute_difference_in_changes_between_members_as_percent_of_their_mean_size": 7.6}, "one-shot HSE06 against r²SCAN+rVV10": {"on_each_member's_sign": {"agree": 2, "disagree": 0}, "on_each_pair's_order": {"agree": 1, "disagree": 0}, "mean_difference": 0.255, "mean_absolute_difference_as_percent_of_the_mean_size": 10.2, "mean_absolute_difference_in_changes_between_members_as_percent_of_their_mean_size": 25.3}, "HSE06 against r²SCAN+rVV10": {"on_each_member's_sign": {"agree": 2, "disagree": 0}, "on_each_pair's_order": {"agree": 1, "disagree": 0}, "mean_difference": 0.252, "mean_absolute_difference_as_percent_of_the_mean_size": 10.1, "mean_absolute_difference_in_changes_between_members_as_percent_of_their_mean_size": 24.5}}}]}